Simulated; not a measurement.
{"formula": "La3NiPd2Sn3", "space_group": "P-62m", "property": "electron–phonon coupling and superconductivity", "method": {"name": "Harmonic phonons and their coupling to the electrons by linear response in r²SCAN, without spin–orbit coupling, and then the isotropic Eliashberg equations, with an assumed μ* of 0.13, the conventional value (arXiv:cond-mat/9604124), which we take at the phonons' root mean square energy", "program": "dft", "known_error": "In our tests on 39 superconductors it gave 0.3 to 5.5 times the measured transition temperature, and typically 1.3 times, on 20 its λ was typically 1.5 times the value inferred from experiment, and a few metals that hardly superconduct, or don't, got transitions of up to 12 K."}, "notes": ["The mesh of phonons stands for a supercell 12 Å wide. The electrons' smearing of 0.4 eV, with which the phonons were calculated, can hide a weak charge-density wave. For the sums over the Fermi surface, the phonons and their coupling were interpolated onto a much denser mesh.", "A transition temperature of zero means that none was found down to 0.1 K."], "caution": "Some of these results are doubtful; see the notes after them.", "structure": {"cell": {"a": 7.684, "c": 4.119}, "sites": [["La", "3f", 0.4117, 0, 0], ["Ni", "1a", 0, 0, 0], ["Pd", "2d", "1/3", "2/3", 0.5], ["Sn", "3g", 0.7619, 0, 0.5]], "relaxed_in": "r²SCAN", "starting_structure": "a calculated one from the Open Quantum Materials Database"}, "values": {"electron_phonon_coupling_lambda": 0.13, "lambda_by_the_element_that_moves": {"La": 0.05, "Ni": 0.01, "Pd": 0.03, "Sn": 0.04}, "three_lowest_branches_share_of_lambda_percent": 23, "most_strongly_coupled_share_of_the_zone_that_gives_half_of_lambda_percent": 32, "superconducting_temperature_K": 0.0, "superconducting_temperature_at_other_mu_star_K": {"0.10": 0, "0.16": 0}, "superconducting_temperature_anisotropic_K": 0.0, "sommerfeld_coefficient_with_phonon_enhancement_mJ_per_K2_per_mol_of_formula_units": 5.3, "states_of_both_spins_at_fermi_level_per_eV_per_atom": 0.22, "plasma_energy_eV": 2.0, "root_mean_square_fermi_speed_1e6_m_per_s": 0.4, "coupling_weighted_logarithmic_mean_phonon_energy_meV": 11, "coupling_weighted_root_mean_square_phonon_energy_meV": 12, "lambda_times_mean_square_phonon_energy_meV2": 20, "phonon_energy_below_which_half_of_lambda_lies_meV": 11, "highest_phonon_energy_meV": 24}, "ground_state": {"method": "r²SCAN", "program": "dft", "energy_above_hull_meV_per_atom": 0, "magnetic_order": "none"}, "notes_on_the_results": {"notes": ["With an eighth of the points on the mesh for the Fermi surface, λ comes out 1% lower. The full mesh's density of states is within 3% of the converged one. The phonons' own mesh wasn't refined. At q = (0, 0, 0.5) and q = (0.5, 0, 0.5) in the reciprocal axes of the cell that is given, where a distortion would double the primitive cell, the phonons are merely interpolated, so an instability there could be missed."]}, "run_times": {"this_property": ["r²SCAN single point, 2 runs (9 atoms): 17 s (54 k-points) and 54 s (588 k-points) on 4 vCPUs (Intel Xeon).", "r²SCAN relaxation (9 atoms, 225 k-points, 2 steps): 34 s on 4 vCPUs (Intel Xeon).", "r²SCAN DFPT electron–phonon coupling with its ground state, Boltzmann resistivity and Eliashberg equations (9 atoms, 324 k-points, 12-point q-mesh, 6,144-point fine k- and q-mesh): 12 min on 60 vCPUs (Intel Xeon).", "Together these used 13 vCPU-hours."]}}